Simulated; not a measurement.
{"formula": "C5H6O3", "space_group": "P2_1/c", "property": "spin–orbit splittings at the band edges", "method": {"name": "r²SCAN with spin–orbit coupling", "program": "dft", "known_error": "In our tests on 11 semiconductors with no atom heavier than tellurium, r²SCAN's split-off energies were typically 5% under the measured ones (in Carrier and Wei, arXiv:cond-mat/0403409), while its gaps are usually too narrow, and its spin splittings have had only one test against measurement (Sakano et al., arXiv:1205.3005)."}, "notes": ["The bands, and so the gap, were made self-consistent with spin–orbit coupling, with no atom moved.", "The crystal has an inversion, which with time reversal keeps every level twofold, so no band's spins are split.", "Coordinates of k are in the reciprocal axes of the conventional cell.", "The remaining notes are on the crystal's structure and ground state.", "In a crystal of molecules, the gap in r²SCAN+rVV10 was typically 35 to 45% narrower than by G₀W₀ in our tests."], "values": {"r²SCAN_gap_without_the_coupling_eV": 4.23, "r²SCAN_gap_with_the_coupling_eV": 4.23, "valence_top_at": "Γ", "conduction_bottom_at": "near k = (0.5, 0.44, 0)", "valence_spin_splitting_meV": 0, "valence_spin_splitting_coefficient_α_eV_Å": 0, "conduction_spin_splitting_meV": 0, "conduction_spin_splitting_coefficient_α_eV_Å": 0}, "structure": {"cell": {"a": 8.689, "b": 5.239, "c": 11.586, "beta": 108.15}, "sites": [["C", "4e", 0.1335, 0.1771, 0.1333], ["C", "4e", 0.161, 0.218, 0.2675], ["C", "4e", 0.2018, 0.0518, 0.6284], ["C", "4e", 0.256, 0.0373, 0.7708], ["C", "4e", 0.3365, 0.0304, 0.5748], ["H", "4e", 0.0086, 0.1403, 0.0787], ["H", "4e", 0.1086, 0.5882, 0.088], ["H", "4e", 0.2133, 0.0298, 0.1164], ["H", "4e", 0.2171, 0.629, 0.3111], ["H", "4e", 0.3863, 0.0646, 0.8135], ["H", "4e", 0.4421, 0.7007, -0.0042], ["O", "4e", 0.1172, 0.1045, 0.3422], ["O", "4e", 0.3531, 0.6997, 0.0352], ["O", "4e", 0.4272, 0.2097, 0.5727]], "relaxed_in": "r²SCAN+rVV10", "starting_structure": "a measured one from the Crystallography Open Database"}, "ground_state": {"method": "r²SCAN+rVV10", "program": "dft", "energy_above_hull_meV_per_atom": 239, "magnetic_order": "none"}, "notes_on_the_results": {"notes": ["Without the coupling, neither edge is a threefold level that lies clear of the other bands, so no split-off energy is given.", "The remaining notes are on the crystal's structure and ground state.", "Its volume ends 5% smaller than in the measured structure from which it began. The calculation leaves out thermal and zero-point expansion.", "Another structure of this formula, a measured one (COD 2214563) in space group P2_12_12_1, made of separate C₅H₆O₃ molecules whose atoms are bonded differently, lies 53 meV per atom below the crystal."]}, "run_times": {"this_property": ["r²SCAN single point, 2 runs (56 atoms): 6 s (18 k-points) and 14 s (90 k-points) on 16 vCPUs (AMD EPYC).", "r²SCAN single point with band energies, 3 runs (56 atoms, 18 k-points): from 8 s (bands at 8 k-points) to 18 s (bands at 56 k-points) on 16 vCPUs (AMD EPYC), summing to 38 s.", "r²SCAN+SOC single point with band energies (56 atoms, 18 k-points, with a search for the band edges over many further k-points): 20 s on 16 vCPUs (AMD EPYC).", "Together these used 21 vCPU-minutes."]}}